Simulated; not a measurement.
{"formula": "BiVO4", "space_group": "Pnna", "property": "lattice thermal conductivity", "of": {"temperature_K": 300}, "method": {"name": "the phonons' Boltzmann equation by relaxation times, with three-phonon and isotope scattering, and wave-like tunnelling between branches, on forces from r²SCAN", "program": "The DFT code and phono3py 4.13, with our own scripts for the force constants", "known_error": "In our tests near 300 K, some in PBEsol, crystals that were too anharmonic for this method or had imaginary modes came out at 0.3 to 4 times the measured value."}, "notes": ["The crystal is taken as perfectly ordered, and any mixing of its elements on one kind of site, as in a solid solution, would usually lower the conductivity, and greatly if their masses differ widely.", "An element's sites are numbered in the order in which the structure lists them.", "Wavevectors q are in the reciprocal axes of the conventional cell.", "The vibrations are calculated without spin–orbit coupling, which can shift them with such heavy atoms."], "caution": "Some of these results are doubtful; see the notes after them.", "structure": {"cell": {"a": 5.753, "b": 11.062, "c": 4.89}, "sites": [["Bi", "4c", 0.25, 0, 0.2215], ["V", "4d", 0.6735, 0.25, 0.25], ["O", "8e", 0.085, 0.1022, 0.9019], ["O", "8e", 0.1484, 0.6969, -0.0092]], "relaxed_in": "r²SCAN", "starting_structure": "a guess, made by putting other elements into a known structure and scaling its cell"}, "values": {"conductivity_W_per_m_K": null}, "ground_state": {"method": "r²SCAN", "program": "dft", "energy_above_hull_meV_per_atom": 61, "magnetic_order": "none"}, "notes_on_the_results": {"notes": ["The conductivity isn't settled, since the fitted force constants give imaginary phonons, among them one of 9i cm⁻¹ at q = (1/6, 0, 0) (in the Brillouin zone of Pnna), moving the atoms mostly along c, with 65% of its kinetic energy on Bi, 20% on O (10% on O2) and 15% on V, which may be the fit's error or a real instability.", "With the imaginary modes simply left out, phono3py gives 2.2 W/(m K) at 300 K, as a mean over directions, with principal values from 1.7 to 2.7. That is by relaxation times and tunnelling, and without four-phonon scattering. It may be far off, and counts as no value. In our test in DFT, five real crystals with modes of up to 110i cm⁻¹ came out at 0.3 to 1.9 times their measured conductivities.", "Its harmonic spectrum, by frozen waves, leaves it unsettled whether any mode is imaginary. The lowest came out at 4i cm⁻¹ at q = (0, 0, 1/8).", "The remaining notes are on the crystal's structure and ground state.", "The crystal lies 61 meV per atom above another structure of this formula, one from the Materials Project in space group I4_1/a.", "Without spin–orbit coupling, a wide gap in r²SCAN of an oxide of Bi is typically within about 10% of the measured edge of absorption."]}, "run_times": {"this_property": ["Drawing of randomly displaced supercells: 2 s on 4 vCPUs (Intel Xeon).", "r²SCAN single point, 60 runs: from 8 s (72 atoms, 4 k-points) to 50 s (120 atoms, 6 k-points) on 16 vCPUs, summing to 19 min.", "r²SCAN single point, 2 runs (96 atoms, 2 k-points): 28 s each on 4 vCPUs (Intel Xeon).", "r²SCAN DFPT permittivity and Born charges with their ground state (24 atoms, 48 k-points, further k-points of its own for the field's response): 28 s on 16 vCPUs (Intel Xeon).", "phono3py, harmonic phonons, after a fit of force constants to given forces (24 atoms, 315 q-points): 77 s on 16 vCPUs (Intel Xeon).", "phono3py, phonon Boltzmann transport by relaxation times with three-phonon scattering, after a fit of force constants to given forces (24 atoms, 315 q-points): 3.0 min on 16 vCPUs (Intel Xeon).", "Together these used 6.4 vCPU-hours."]}}